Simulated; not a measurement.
{"formula": "MgV2O4", "space_group": "P1", "property": "surface energy and band edges", "of": {"face": "(1 1 4)", "terminations": ["Mg2V2O4 (out of Mg5V7O12), with V5O10 (out of MgV5O12) at 1.49 Å and Mg5V7O12 at 2.98 Å beneath it as cut", "MgO2 (out of MgV5O12), with Mg3V5O8 (out of Mg5V7O12) at 1.47 Å and MgV5O12 at 2.96 Å beneath it as cut"]}, "method": {"name": "r²SCAN+U (U = 1 eV on V) on a slab", "program": "dft"}, "notes": ["The cut isn't flat, but goes round some atoms.", "The cut breaks 14.7 V–O (1.98 to 2.11 Å) and 5.3 Mg–O (1.96 to 2.12 Å) bonds per nm², for the two new faces together.", "The slab's two sides differ, so its energy and stress are their means, and any pair of numbers is in the order of the terminations.", "In the slab, the orbitals that have a U started from the crystal's own filling. The free atoms were slightly shaken. The outer ions' other fillings weren't searched, and one may lie lower.", "The slab is bare and stoichiometric. A learned potential (PET-OMat) chose its cut and starting positions, from which r²SCAN+U relaxed it, with its middle held.", "The remaining notes are on the crystal's structure and ground state.", "In our tests on oxides, the gap in r²SCAN with a U missed measured ones by 0.5 eV on average, and was about as often too wide as too narrow.", "r²SCAN+U can choose the wrong magnetic order, or give one to a crystal that really has none.", "With a U, an order of the d orbitals can distort a crystal far more than it really does."], "caution": "Some of these results are doubtful; see the notes after them.", "structure": {"cell": {"a": 5.944, "b": 5.946, "c": 14.63, "alpha": 89.55, "beta": 89.56, "gamma": 60.28}, "sites": [["Mg", "1a", 0, 0, 0], ["Mg", "1a", 0.0012, 0.0063, 0.6271], ["Mg", "1a", 0.0022, 0.9996, 0.25], ["Mg", "1a", 0.3377, 0.3341, 0.3323], ["Mg", "1a", 0.6683, 0.6708, 0.6695], ["Mg", "1a", 0.6695, 0.6677, 0.9153], ["V", "1a", 0.1686, 0.1679, 0.7919], ["V", "1a", 0.1692, 0.6736, 0.7913], ["V", "1a", 0.3336, 0.3329, 0.9579], ["V", "1a", 0.3336, 0.3379, 0.5822], ["V", "1a", 0.3383, 0.8349, 0.4579], ["V", "1a", 0.4968, 0.0023, 0.1238], ["V", "1a", 0.4992, 0.5025, 0.1247], ["V", "1a", 0.6725, 0.6644, 0.2899], ["V", "1a", 0.6733, 0.1699, 0.7909], ["V", "1a", 0.8347, 0.8354, 0.4577], ["V", "1a", 0.8355, 0.3389, 0.4571], ["V", "1a", 0.9993, 0.5006, 0.1246], ["O", "1a", 0.0079, 0.0077, 0.8671], ["O", "1a", 0.0097, 0.996, 0.3847], ["O", "1a", 0.0331, 0.4877, 0.8714], ["O", "1a", 0.1538, 0.1692, 0.5364], ["O", "1a", 0.162, 0.69, 0.5376], ["O", "1a", 0.1744, 0.639, 0.0432], ["O", "1a", 0.1821, 0.1725, 0.0472], ["O", "1a", 0.3098, 0.8512, 0.7149], ["O", "1a", 0.3263, 0.3446, 0.1983], ["O", "1a", 0.3323, 0.3335, 0.7121], ["O", "1a", 0.3588, 0.8193, 0.2023], ["O", "1a", 0.4894, 0.4902, 0.8688], ["O", "1a", 0.4972, 0.0308, 0.8739], ["O", "1a", 0.5146, 0.972, 0.3763], ["O", "1a", 0.525, 0.5074, 0.3769], ["O", "1a", 0.6378, 0.1837, 0.0458], ["O", "1a", 0.6623, 0.6758, 0.5326], ["O", "1a", 0.6735, 0.6579, 0.0507], ["O", "1a", 0.685, 0.1591, 0.5352], ["O", "1a", 0.8108, 0.8316, 0.2052], ["O", "1a", 0.8252, 0.3613, 0.2073], ["O", "1a", 0.8418, 0.3139, 0.7131], ["O", "1a", 0.8479, 0.8474, 0.7165], ["O", "1a", 0.981, 0.5175, 0.3805]], "relaxed_in": "r²SCAN+U (U = 1 eV on V)", "starting_structure": "a calculated one from the Materials Project", "slab": {"atoms": 168, "thickness_A": 12.0, "surface_cell": {"a": 5.97, "b": 25.13, "gamma": 90.0}}}, "values": {"mean_surface_energy_J_per_m2": null, "ionisation_energy_eV": null, "electron_affinity_eV": null}, "ground_state": {"method": "r²SCAN+U", "program": "dft", "energy_above_hull_meV_per_atom": 15, "magnetic_order": "ferrimagnetic", "kind_of_order_is_decided_in_this_method": false}, "notes_on_the_results": {"notes": ["Those differ slightly, which adds to the error of any difference between the runs, and can by itself fail a check.", "The slab, or the cell that it's set against, may not have kept the crystal's state of spins and orbitals, since the slab has under a quarter of that cell's gap. So its figures are unreliable, and none is given as a value.", "The remaining notes are on the crystal's structure and ground state.", "The crystal's relaxation began in space group P3m1 with 42 atoms in the primitive cell, and didn't keep that symmetry.", "The crystal lies 15 meV per atom above another structure of this formula, one from the Materials Project in space group I4_1/a.", "The magnetic order is undecided, since the lowest states are too close to rank with confidence."], "on_the_method": {"known_error": "None applies, since it gives no value."}}, "run_times": {"this_property": ["The learned potential PET-OMat, first guess at the structure, which DFT may not use (42 atoms): 12 s on 4 vCPUs (AMD EPYC).", "The learned potential PET-OMat, screening and relaxations of candidate slabs, 8 runs: from 8 s (at most 96 atoms) to 20 min (at most 200 atoms, 14 faces) on 16 vCPUs, summing to 43 min.", "r²SCAN+U single point, with its SCF unconverged, 3 runs (210 atoms, 10 k-points, spin-polarised, cell with vacuum): 2.2 to 5.6 h each on 32 vCPUs (Intel Xeon), summing to 10 h.", "r²SCAN+U single point, out of memory, 2 runs (210 atoms, 10 k-points, spin-polarised, cell with vacuum): 33 to 48 s each on 32 vCPUs (Intel Xeon).", "r²SCAN+U single point (210 atoms, 10 k-points, spin-polarised, cell with vacuum): 4.4 h on 32 vCPUs (Intel Xeon).", "r²SCAN+U single point, 9 runs (spin-polarised): from 72 s (42 atoms, 120 k-points) to 13 min (168 atoms, 10 k-points, cell with vacuum) on 16 vCPUs, summing to 64 min.", "r²SCAN+U single point, 13 runs (spin-polarised): from 8.3 min (42 atoms, 660 k-points) to 3.4 h (252 atoms, 24 k-points, cell with vacuum) on 32 vCPUs, summing to 14 h.", "r²SCAN+U relaxation in a fixed cell, 7 runs (spin-polarised): from 4.2 min (42 atoms, 80 k-points, 6 steps) to 74 min (168 atoms, 4 k-points, cell with vacuum, 15 steps) on 16 vCPUs (Intel Xeon), summing to 3.8 h.", "r²SCAN+U relaxation in a fixed cell, 3 runs (spin-polarised, cell with vacuum): from 24 min (210 atoms, 8 k-points, 18 steps) to 29 min (168 atoms, 14 k-points, 10 steps) on 32 vCPUs (AMD EPYC), summing to 80 min.", "r²SCAN+U single point with band energies (210 atoms, 10 k-points, bands at 22 k-points, spin-polarised, cell with vacuum): 13 min on 32 vCPUs (AMD EPYC).", "r²SCAN+U single point with band energies, 2 runs (42 atoms, bands at 1 k-point, spin-polarised): 71 s (24 k-points) and 1.8 min (50 k-points) on 16 vCPUs (Intel Xeon).", "HSE06 single point with band energies (42 atoms, 24 k-points, bands at 1 k-point, spin-polarised): 9.1 min on 32 vCPUs (Intel Xeon).", "Together these used 1078 vCPU-hours.", "These runs were for 6 cuts of its faces together."]}}